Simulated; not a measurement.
{"formula": "Ti2NbSi6", "space_group": "C222", "property": "surface energy and work function", "of": {"face": "(0 1 0)", "termination": "half a plane of Nb, with 2 Si at 0.66 Å beneath it as cut"}, "method": {"name": "r²SCAN on a slab", "program": "dft", "known_error": "In our r²SCAN tests, work functions were 0.2 eV too low on average and up to 0.7 (37 faces of 16 crystals), and five elements' mean surface energies within 21% of measurement; compounds' are untested."}, "notes": ["The surface stress is rough: in our test on one face of a metal, it went from 0.8 to 1.9 N/m with the mesh and the thickness.", "The cut leaves half of one plane on each side, and a face that ends in a whole plane can have very different values.", "The cut breaks 22.5 Si–Si (2.53 to 2.82 Å), 16.0 Nb–Si (2.62 to 2.75 Å), 12.8 Ti–Si (2.71 Å) and 6.4 Ti–Nb (3.22 Å) bonds per nm², for the two new faces together.", "The slab is bare and stoichiometric. A learned potential (PET-OMat) chose its cut and starting positions, from which r²SCAN relaxed it. A reconstruction may have been missed, and no other thickness was tried."], "structure": {"cell": {"a": 4.745, "b": 8.186, "c": 6.571}, "sites": [["Ti", "4k", 0.25, 0.25, 0.6672], ["Nb", "2a", 0, 0, 0], ["Si", "4g", 0, 0.3365, 0], ["Si", "8l", 0.237, 0.4193, 0.3358]], "relaxed_in": "r²SCAN", "starting_structure": "a calculated one, made by putting other elements into a structure from the Materials Project or the Crystallography Open Database and relaxing it with the learned potential PET-OMat", "slab": {"atoms": 54, "thickness_A": 12.3, "surface_cell": {"a": 4.75, "b": 13.14, "gamma": 90.0}}}, "values": {"surface_energy_J_per_m2": 2.14, "work_function_eV": 3.97, "tensile_surface_stress_averaged_over_directions_N_per_m": 0.9, "outer_atoms_move_out_from_slab_middle_A": {"Nb": -0.24}}, "ground_state": {"method": "r²SCAN", "program": "dft", "energy_above_hull_meV_per_atom": 14, "magnetic_order": "none"}, "notes_on_the_results": {"notes": ["Another cut of this face gives 2.16 J/m², as the mean of its two sides."]}, "run_times": {"this_property": ["The learned potential PET-OMat, first guess at the structure, which DFT may not use (9 atoms): 8 s on 4 vCPUs (Intel Xeon).", "The learned potential PET-OMat, screening and relaxations of candidate slabs, 3 runs (at most 112 atoms): from 46 s (1 face) to 4.3 min (14 faces) on 16 vCPUs (AMD EPYC), summing to 6.5 min.", "r²SCAN relaxation in a fixed cell (18 atoms, 64 k-points, cell with vacuum, 6 steps): 75 s on 4 vCPUs (Intel Xeon Platinum 8375C).", "r²SCAN relaxation in a fixed cell, 4 runs (cell with vacuum): from 46 s (27 atoms, 48 k-points, 6 steps) to 94 s (54 atoms, 24 k-points, 6 steps) on 16 vCPUs (Intel Xeon), summing to 4.8 min.", "r²SCAN single point (18 atoms, 144 k-points, cell with vacuum): 52 s on 4 vCPUs (AMD EPYC).", "r²SCAN single point, 9 runs: from 8 s (9 atoms, 1,440 k-points) to 88 s (27 atoms, 108 k-points, cell with vacuum) on 16 vCPUs (Intel Xeon), summing to 7.1 min.", "Together these used 5.1 vCPU-hours.", "These runs were for 5 cuts of its faces together."]}}